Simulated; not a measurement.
{"formula": "KBeAcF6", "space_group": "P2_1/m", "property": "relaxed structure and formation energy", "method": {"name": "r²SCAN", "program": "dft", "known_error": "On oxides and halides in our tests, it missed measured formation enthalpies by 0.07 eV per atom and volumes by 1% on average."}, "notes": ["The values with spin–orbit coupling rest on a further run, with no atom moved. All the others leave it out.", "The hull is built from a list of measured and predicted phases of these elements, in the same method. Most of those were relaxed by a learned potential and then loosely by DFT, which in a few left the potential's cell as it was.", "A label such as F1 counts that element's sites, in the structure's order.", "The formation energy is relative to bcc K, hcp Be, fcc Ac and F₂ molecules.", "Our list of phases has no other structure of this formula, so none was compared.", "Actinium has no stable isotope, so this crystal is radioactive.", "The gap of a halide in r²SCAN is typically 25 to 35% too narrow, by our tests."], "structure": {"cell": {"a": 6.092, "b": 6.482, "c": 7.493, "beta": 111.21}, "sites": [["K", "2e", 0.0692, 0.25, 0.208], ["Be", "2e", 0.7421, 0.25, 0.5], ["Ac", "2e", 0.3865, 0.25, 0.8121], ["F", "2e", 0.4961, 0.25, 0.5161], ["F", "2e", 0.9352, 0.25, 0.7032], ["F", "4f", 0.2281, 0.5613, 0.6156], ["F", "4f", 0.2893, 0.4983, 0.0313]], "relaxed_in": "r²SCAN", "before_relaxation": {"source": "a guess, made by putting other elements into another crystal's structure, and relaxing or resizing it with learned potentials", "space_group": "P2_1/m", "cell": {"a": 6.577, "b": 6.173, "c": 7.383, "beta": 112.42}, "sites": [["K", "2e", 0.0631, 0.25, 0.1899], ["Be", "2e", 0.7667, 0.25, 0.5357], ["Ac", "2e", 0.3803, 0.25, 0.8063], ["F", "2e", 0.5424, 0.25, 0.5549], ["F", "2e", 0.9618, 0.25, 0.7389], ["F", "4f", 0.2157, 0.5505, 0.5855], ["F", "4f", 0.3043, 0.5035, 0.0362]]}}, "values": {"formation_energy_eV_per_atom": -3.879, "energy_above_hull_meV_per_atom": 35, "cohesive_energy_eV_per_atom": 5.37, "band_gap_eV": 7.86, "gap_is_direct": false, "least_direct_gap_eV": 7.87, "density_g_per_cm3": 4.69, "volume_Å3_per_atom": 15.32, "magnetic_order": "none", "formation_energy_with_spin_orbit_eV_per_atom": -3.877, "band_gap_with_spin_orbit_eV": 7.77, "least_direct_gap_with_spin_orbit_eV": 7.77, "dimensions_of_bonding": 3, "is_polar": false, "nearest_neighbours_Å": {"Be–F": 1.55, "Ac–F": 2.48, "K–F": 2.73}, "neighbours": {"K": "9 F (7 at 2.73 to 2.87 and 2 at 3.31 Å) [3 more F at 3.49 to 3.57 Å]", "Be": "4 F at 1.55 Å [BeF₄ tetrahedron, angles 104 to 111°]", "Ac": "8 F at 2.48 to 2.57 Å [AcF₈ square antiprism]", "F1 and F3": "1 Be at 1.55 Å, 1 Ac at 2.48 to 2.54 Å and 1 K at 2.78 to 2.87 Å", "F2": "1 Be at 1.55 Å, 1 Ac at 2.57 Å and 2 K at 3.31 Å", "F4": "2 Ac at 2.50 and 2.52 Å and 2 K at 2.73 and 2.79 Å"}, "shortest_distances_of_other_pairs_Å": {"K–Be": 3.45, "Be–Ac": 3.72}, "lowest_mixture_of_other_formulas": [{"formula": "KBeF3", "space_group": "P2_12_12_1", "share_of_atoms": 0.556, "formation_energy_eV_per_atom": -3.383, "structure_is_from": "the Materials Project"}, {"formula": "AcF3", "space_group": "P6_3cm", "share_of_atoms": 0.444, "formation_energy_eV_per_atom": -4.577, "structure_is_by_analogy": true}], "energy_above_that_mixture_meV_per_atom": 35}, "notes_on_the_results": {"notes": ["DFT reaches this structure both by itself and after a learned potential has taken the relaxation's first steps. No distortion of lower symmetry was looked for, except any that an order of spins or orbitals brings, so the crystal may be unstable against one.", "Through its 4 F, Be shares corners with 4 Ac. Through its 8 F, Ac shares edges with 2 Ac, and corners with 4 Be. That count leaves out K.", "No moments survive from a start with parallel spins.", "The band gap is indirect, from the zone-boundary point k = (0, 0, 0.5) to Γ. The least direct gap lies at Γ. Here k is in the reciprocal axes of the conventional cell."]}, "run_times": {"relaxation_and_ground_state": ["The learned potential PET-MAD, first guess at the structure, which DFT may not use (18 atoms): 12 s on 4 vCPUs (Intel Xeon).", "r²SCAN single point, 3 runs (18 atoms): from 16 s (24 k-points) to 67 s (36 k-points, spin-polarised) on 4 vCPUs, summing to 1.9 min.", "r²SCAN single point (18 atoms, 150 k-points): 11 s on 16 vCPUs (Intel Xeon).", "r²SCAN relaxation (18 atoms, 36 k-points, 7 steps): 29 s on 16 vCPUs (Intel Xeon).", "r²SCAN relaxation, 2 runs (18 atoms, 24 k-points): 31 s (2 steps) and 2.1 min (9 steps) on 4 vCPUs (Intel Xeon).", "r²SCAN single point with band energies (18 atoms, 36 k-points, bands at 86 k-points): 18 s on 16 vCPUs (Intel Xeon).", "r²SCAN single point with band energies (18 atoms, 36 k-points, bands at 20 k-points): 31 s on 4 vCPUs (Intel Xeon).", "r²SCAN+SOC single point with band energies (18 atoms, 24 k-points, bands at 15 k-points): 79 s on 16 vCPUs (Intel Xeon).", "Together these used 57 vCPU-minutes."]}}